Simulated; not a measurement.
{"formula": "Mg3Al2Se6", "space_group": "R3", "property": "piezoelectric response", "method": {"name": "r²SCAN+rVV10, from the Berry phases and stresses of strained cells, the Born charges and the vibrations at Γ, at 0 K, with the response to a field in r²SCAN", "program": "dft", "known_error": "In our tests of r²SCAN on three crystals like wurtzite, d₃₃ was 2 to 20% from the measured one, and a soft crystal's coefficients, or those whose electrons' and atoms' parts largely cancel, can be much further off."}, "notes": ["The coefficients are the independent ones of one domain, in Voigt's notation, with x along a and y in the plane of a and b. e is for a held strain, and d for a free crystal. Both change sign in the inverted crystal.", "The remaining notes are on the crystal's structure and ground state.", "The gap in r²SCAN+rVV10 is typically 20 to 30% too narrow, by our tests."], "structure": {"cell": {"a": 7.109, "c": 19.646}, "sites": [["Mg", "9b", 0.0048, 0.3133, 0], ["Al", "3a", 0, 0, 0.1686], ["Al", "3a", 0, 0, 0.5046], ["Se", "3a", 0, 0, 0.2907], ["Se", "3a", 0, 0, 0.6276], ["Se", "3a", 0, 0, 0.9449], ["Se", "9b", 0.0251, 0.3348, 0.1315]], "relaxed_in": "r²SCAN+rVV10", "starting_structure": "a calculated one, made by putting other elements into a structure from the Materials Project or the Crystallography Open Database and relaxing it with the learned potential PET-OMat"}, "values": {"largest_longitudinal_e_C_per_m2": 0.21, "largest_longitudinal_d_pC_per_N": 5.9, "largest_shear_d_pC_per_N": 11.1, "size_of_hydrostatic_d_pC_per_N": 2.4, "largest_longitudinal_g_mV_m_per_N": 89.5, "largest_thickness_coupling_k2_percent": 1.1, "largest_shear_thickness_coupling_k2_percent": 2.9, "largest_clamped_film_e31f_C_per_m2": 0.26, "largest_harvesting_figure_GPa": 1.1, "e_C_per_m2": {"e11": -0.06, "e14": 0.01, "e15": -0.17, "e22": 0.0, "e31": -0.17, "e33": 0.19}, "d_pC_per_N": {"d11": -1.8, "d14": 0.9, "d15": -10.4, "d22": 0.2, "d31": -3.5, "d33": 4.7}, "elastic_constants_GPa": {"C11": 56.5, "C12": 24.7, "C13": 25.1, "C33": 78.6, "C44": 15.9, "C14": -0.2, "C15": 0.2}}, "ground_state": {"method": "r²SCAN+rVV10", "program": "dft", "energy_above_hull_meV_per_atom": 49, "magnetic_order": "none"}, "notes_on_the_results": {"notes": ["The longitudinal e is largest in size along (x, y, z) = (0.89, 0.00, 0.45), at −0.21 C/m². Of that, +0.21 comes from the electrons with the atoms held, and −0.42 from the atoms' shifts.", "A plate's most nearly longitudinal thickness vibration has a coupling k² of up to 1.1%, with the plate's normal along (x, y, z) = (0.90, 0.00, 0.43). Along it, the static permittivity with the cell held is 7.2, and the stiffness against stretching is 58 GPa. A shear thickness vibration's k² is up to 2.9%, with the normal along (x, y, z) = (0.80, 0.60, 0.02). Its motion is along (x, y, z) = (0.27, −0.38, 0.89), with an e of 0.17 C/m² in size and a stiffness at zero field of 16.0 GPa. The static permittivity along that normal is 7.1.", "In a film that its substrate holds in the plane, the transverse coefficient e₃₁,f, which is the charge on its faces for a stretch in the plane, is up to 0.26 C/m² in size, with the film's normal along (x, y, z) = (−0.64, −0.64, 0.42). With that normal, e₃₁,f is +0.26 C/m² for a stretch along (x, y, z) = (0.39, 0.20, 0.90), against +0.04 for one across that. Of the +0.26, −0.41 comes from the electrons with the atoms held, and +0.67 from the atoms' shifts. The harvesting figure e₃₁,f²/ε is up to 1.1 GPa, with the normal along (x, y, z) = (−0.64, −0.64, 0.42), where the film's relative permittivity is 7.3.", "In size, the largest longitudinal d is 5.9 pC/N, along (x, y, z) = (0.89, 0.00, 0.46). The largest voltage coefficient g of a plate with electrodes on its faces, which is d over the free crystal's permittivity, both along its normal, is 89.5 mV m/N, along (x, y, z) = (0.89, 0.00, 0.45). The largest shear coefficient of any cut is 11.1 pC/N in size, with the field along (x, y, z) = (0.00, 1.00, 0.00), and the shear in a plane that contains the field. The hydrostatic coefficient, which is the polarisation that an equal pressure on all sides gives, is 2.4 pC/N in size. For a field along the polar axis, in whichever sense gives the larger result, the least of the three principal strain coefficients is −3.5 pC/N."]}, "run_times": {"this_property": ["r²SCAN+rVV10 finite-difference Γ-point phonons with their ground state (11 atoms, 4×4×4 k-mesh): 3.2 min on 4 vCPUs (AMD EPYC 9R45).", "r²SCAN DFPT permittivity and Born charges with their ground state (11 atoms, 4×4×4 k-mesh, further k-points of its own for the field's response): 78 s on 4 vCPUs (Intel Xeon 6975P-C).", "r²SCAN+rVV10 single point with Berry-phase polarisation, 3 runs (11 atoms, 4×4×4 k-mesh): 21 to 44 s each on 4 vCPUs (Intel Xeon), summing to 1.8 min.", "r²SCAN+rVV10 single point with Berry-phase polarisation, 2 runs (11 atoms, 4×4×4 k-mesh): 26 s each on 16 vCPUs (Intel Xeon).", "Together these used 39 vCPU-minutes."]}}